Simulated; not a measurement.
{"step": "AlF3* → AlF2* + F*", "face": "Ni₂Al₃(10-11)", "about": "Part of a network of reactions for the thermal atomic layer deposition of Ni2Al3 on itself. The slab was cut from the crystal at rev-vdW-DF2's lattice (a = 4.023, c = 4.895 Å), and is 8.5 Å thick, with its lowest 56% of atoms held and Al outermost. In rev-vdW-DF2 it had the lowest surface energy of 27 endings of 9 low-index faces that aren't polar, each in its smallest cell, at chemical potentials midway between those of the film's equilibria with its two neighbouring solids. In rev-vdW-DF2's tests of this slab with Cl, CO and an adatom, a finer k-mesh than the energies' moved an energy of adsorption by up to 0.01 eV (0.9%), a wider cell (where the site was the same) by 0.01 eV (0.9%), and more held layers by 0.04 eV (2.9%), where the percentages are of those energies' mean size.", "method": "Plane-wave PAW DFT in our DFT code. rev-vdW-DF2 made the structures and vibrations, from starts that learned potentials proposed, and r²SCAN+rVV10, optB88-vdW and RPBE are single points on those structures. optB88-vdW is close kin to rev-vdW-DF2, so their agreement shows little, and RPBE has no dispersion, so it binds large fragments too weakly. A star marks what is adsorbed. Each fragment is alone in its cell on a clean face, where a film that grows is crowded and rough. Energies are electronic, with no zero-point energy unless they say so. The slab is Al60Ni30, with its lowest 50 atoms held, in a cell of 1.21 nm² by 25 Å, with a dipole correction. Its k-mesh is 2×2 shifted for structures and 3×3 for energies, which are extrapolated from a Gaussian smearing of 0.2 eV. Each energy had a search for lower electronic states. rev-vdW-DF2's also tested for a magnet, and the other methods have spin only where it found one. Wavenumbers are with the slab held still, so by the reduced mass the stretch of a bond to one of its atoms is too low, by up to about half where that atom is much the lighter. Reactants and products are each at their lowest found, and apart, from runs that aren't among those timed here. Free molecules and solids were relaxed in rev-vdW-DF2 too, in cells and meshes of their own, and each method has one cutoff for them and the slab. Atoms count as bonded within 1.22 times the sum of their covalent radii plus 0.1 Å, and hollows of different stacking aren't told apart.", "search": "The learned potential PET-MAD began 18 scans and 40 guesses with the bonds half made, and refined the lowest, which it also tried at 24 other places. Another learned potential climbed from 32 copies of the lowest tops. DFT tried 3 of the lowest paths, and a lower one may exist. Moves between sites and conformers are taken to be faster than the step. One calculator jumped between all these structures, which is the likely cause of any warning on its trajectory's energy.", "known_errors": ["Against 15 barriers of small molecules on Ru, Rh, Ir and NiAl, derived from measurements (three are those of functionals that match molecular beams, one of them RPBE), the mean absolute error was 0.41 eV (46% of the mean size) in rev-vdW-DF2, 0.50 (55%) in r²SCAN+rVV10, 0.35 (39%) in optB88-vdW and 0.16 (18%) in RPBE. On average rev-vdW-DF2 put the 7 from the gas 0.56 eV (77%) too low, the 5 splittings on the surface 0.29 eV (31%) too low and the 3 recombinations 0.28 eV (22%) too high. In rev-vdW-DF2, 29 differences between them of over 0.2 eV (0.87 on average) were 58% off, and 86% had the right sign. So rev-vdW-DF2 missed our pass mark (0.2 eV and 25%, with differences under 50% off and 85% right in sign). RPBE met it. Trends between faces are barely tested. No measured case had a halogen, a precursor or a large ligand, or was on Mo or a silicide.", "In all 26 whole reactions that were checked against tabulated enthalpies (of metal halides, carbonyls and RuO₄), all four methods put the way from the gaseous precursor to the film too far uphill, by a mean 1.6 to 1.9 eV a molecule (47% to 57% of the mean size). Their spread doesn't show this error, and how it's shared among the steps is unknown.", "A random 162 steps were searched again on PET-MAD alone, about three times as hard and from another seed. In rev-vdW-DF2 its top was over 0.1 eV lower (about 14% of a typical barrier) in 24, and that much higher in 11. Only 10 of the lower ones were converged saddles that lead to the products, and those were at most 0.5 eV lower.", "As a test of the program alone, VASP made r²SCAN+rVV10 single points on the same structures for 1099 steps of smaller fragments without spin. Its barriers differed from our DFT code's by a mean 0.004 eV (0.6% of their mean size), and by at most 0.03."], "outcome": "The top is a saddle that was converged on DFT's forces, with a negative curvature along its mode. DFT relaxations from its two sides gave the structures before and after it. Those could stop at 0.05 eV/Å, so either may be a shelf and no true minimum.", "top_above_the_reactants_eV": {"rev-vdW-DF2": 0.79, "r²SCAN+rVV10": 0.85, "optB88-vdW": 0.81, "RPBE": 0.73, "range": "0.12 eV, 15% of their mean size (0.06 eV without RPBE)"}, "top_above_the_free_molecule_eV": {"rev-vdW-DF2": -1.8, "r²SCAN+rVV10": -1.98, "optB88-vdW": -1.88, "RPBE": -1.32, "range": "0.66 eV, 38% of their mean size (0.18 eV without RPBE)", "signs": "agree"}, "reaction_energy_eV": {"rev-vdW-DF2": 0.38, "r²SCAN+rVV10": 0.47, "optB88-vdW": 0.41, "RPBE": 0.29, "range": "0.18 eV, 46% of their mean size (0.09 eV without RPBE)", "signs": "agree"}, "rates": {"about": "By transition-state theory, at kT/h over the highest in free energy of the top and the two sides, with no tunnelling, diffusion or count of equivalent paths. Where two fragments meet, a constant is per site, and is to be multiplied by both coverages. The adsorbate's atoms vibrate harmonically on a rigid slab, with imaginary modes and those under 50 cm⁻¹ raised to that, which understates the entropy of what is loosely bound.", "°C": [200, 300, 400], "forward": {"rev-vdW-DF2_zero_point_change_to_the_top_eV": -0.02, "rev-vdW-DF2_prefactor_over_the_top_at_300_°C_per_s": "1.4e+13", "log10_rate_constant_per_s": {"rev-vdW-DF2": [5.0, 6.4, 7.5], "r²SCAN+rVV10": [4.3, 5.9, 7.0], "optB88-vdW": [4.8, 6.3, 7.3], "RPBE": [5.6, 6.9, 7.9], "range": [1.3, 1.0, 0.9], "range_without_RPBE": [0.7, 0.5, 0.5]}}, "backward": {"rev-vdW-DF2_zero_point_change_to_the_top_eV": 0.0, "rev-vdW-DF2_prefactor_over_the_top_at_300_°C_per_s": "4.4e+12", "log10_rate_constant_per_s": {"rev-vdW-DF2": [8.3, 9.1, 9.6], "r²SCAN+rVV10": [8.6, 9.3, 9.8], "optB88-vdW": [8.4, 9.1, 9.6], "RPBE": [8.0, 8.8, 9.4], "range": [0.6, 0.5, 0.4], "range_without_RPBE": [0.3, 0.2, 0.2]}}, "from_the_gas": {"about": "Of an ideal gas that is trapped at every collision, and then either leaves or takes this step, on 15 sites a nm².", "collisions_per_site_and_s_at_10_Pa": [8800.0, 8000.0, 7400.0], "log10_chance_per_collision": {"rev-vdW-DF2": [0.0, 0.0, 0.0], "r²SCAN+rVV10": [0.0, 0.0, 0.0], "optB88-vdW": [0.0, 0.0, 0.0], "RPBE": [0.0, 0.0, 0.0], "range": [0.0, 0.0, 0.0], "range_without_RPBE": [0.0, 0.0, 0.0]}}}, "in_rev-vdW-DF2": {"apart": {"AlF3*": "Al to 3 Al; F to 1 Al (×2)", "AlF2*": "Al to 3 Al; F to 1 Al", "F*": "F to 2 Al"}, "along_the_path": {"before": {"eV_against_the_top_on_the_structures_mesh": -0.53, "parting_Al1–F2_Å": 1.85, "bonded": "Al to 3 Al; F to 1 Al (×2)"}, "top": {"eV_against_the_top_on_the_structures_mesh": 0.0, "parting_Al1–F2_Å": 3.37, "bonded": "Al to 2 Al; F to 1 Al (×2)"}, "after": {"eV_against_the_top_on_the_structures_mesh": -0.03, "parting_Al1–F2_Å": 4.17, "bonded": "Al to 3 Al; F to 1 Al (×2)"}}, "at_the_top": {"bonds_to_the_slab_Å": {"Al1–Al(s)": [2.52, 2.92], "F2–Al(s)": [1.71], "F4–Al(s)": [1.88]}, "own_bonds_Å": {"Al1–F3": 1.66, "Al1–F4": 1.84}, "bader_charge_e": -1.7, "bader_charges_e": {"Al1": 1.06, "F2": -0.91, "F3": -0.88, "F4": -0.97}, "work_function_eV": {"clean": 3.87, "with_it": 4.65}, "largest_move_of_a_slab_atom_Å": 0.37, "wavenumbers_cm-1": "26i 80 90 103 109 146 154 214 349 462 538 810", "structure_Å": "Al1 0.00 0.00 2.27; F2 1.36 -3.06 1.91; F3 -0.09 0.53 3.85; F4 -1.60 -0.84 1.93; Al(s) 1.09 -0.19 0.01; Al(s) -1.76 -0.74 0.06; Al(s) 1.60 -2.88 0.23"}}, "notes": ["No barrier was sought between the gas and its adsorbed state."], "run_times": ["a search for a fragment's poses with the learned potential PET-MAD (94 atoms): 774 s on 16 vCPUs (Intel Xeon).", "a search for a step's saddles with the learned potential PET-MAD (94 atoms): 823 s on 16 vCPUs (AMD EPYC).", "rev-vdW-DF2 search for a saddle and its ends in our DFT code, with the learned potential PET-MAD choosing the steps (94 atoms): 677 s on 16 vCPUs (AMD EPYC).", "rev-vdW-DF2 relaxation of a slab in our DFT code (90 atoms): 31 s on 16 vCPUs (AMD EPYC).", "rev-vdW-DF2 single point on a slab in our DFT code, with a search for lower electronic states, 3 runs (90 to 94 atoms): 43 to 650 s each on 16 vCPUs (AMD EPYC, Intel Xeon).", "r²SCAN+rVV10 single point on a slab in our DFT code, with a search for lower electronic states, 2 runs (90 to 94 atoms): 135 to 215 s each on 16 vCPUs (AMD EPYC, Intel Xeon).", "optB88-vdW single point on a slab in our DFT code, with a search for lower electronic states, 2 runs (90 to 94 atoms): 32 to 100 s each on 16 vCPUs (AMD EPYC, Intel Xeon).", "RPBE single point on a slab in our DFT code, with a search for lower electronic states, 2 runs (90 to 94 atoms): 29 to 42 s each on 16 vCPUs (AMD EPYC).", "searches for saddles and their ends with a learned potential, and not DFT (94 atoms): 14 s on one shared H100.", "rev-vdW-DF2 force constants of an adsorbate by finite differences in our DFT code (94 atoms): 364 s on 16 vCPUs (Intel Xeon)."]}